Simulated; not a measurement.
{"formula": "Ru2Si3", "space_group": "Pbcn", "property": "point defect", "of": {"defect": "In on Si's site", "site": ["Si", "8d", 0.1328, 0.3972, 0.3964]}, "method": {"name": "r²SCAN supercell at one k-point, searched from several starting structures in PBEsol, corrected for its size, and set against HSE06's band edges, with the energies of the states that are stable or nearly so from a larger supercell of 160 atoms", "program": "VASP 6.6.1, with our DFT code for the band edges and the permittivity, and pydefect 0.10.1 for the correction", "known_error": "Twenty-four acceptors' levels were 0.26 eV from measured ones on average, and mostly too deep; formation energies were 0.5 eV off for Schottky and Frenkel pairs, nearly all in halides, and a like calculation of neutral oxygen vacancies was 0.8 eV off; those tests had no larger supercell, with which 21 acceptors' error fell from 0.22 to 0.16 eV."}, "notes": ["This method can miss carriers that trap themselves on low-spin Co in its oxides, so it may miss one on Ru here, and a shallow level may in truth be deep.", "Only the nearest neighbours are listed, so longer bonds may be left out. An element's sites are numbered in the order in which the structure lists them.", "The remaining notes are on the crystal's structure and ground state.", "In an intermetallic compound, boride, carbide or silicide of a transition metal, the gap in r²SCAN can be too wide as well as too narrow."], "caution": "The crystal's structure or ground state is in some doubt; see the notes after the results.", "values": {"host_band_gap_eV": 1.09, "stable_charges": [0, -1], "transition_levels": [{"charges": "0/-1", "above_valence_band_eV": 0.0, "below_conduction_band_eV": 1.09, "kind": "shallow acceptor"}], "formation_energy_with_fermi_level_at_valence_band_top_eV": {"0": 1.61, "-1": 1.61}, "formation_energy_with_fermi_level_in_mid_gap_eV": 1.06, "growth_for_these_energies": {"favours_the_defect": "most", "chemical_potentials_from_elements_at_0_K_eV": {"In": -0.04, "Si": -0.48}, "in_equilibrium_with": ["solid RuSi from the Materials Project", "solid RuIn₃ from the Materials Project"]}}, "structure": {"cell": {"a": 11.084, "b": 8.946, "c": 5.536}, "sites": [["Ru", "4c", 0, 0.0399, 0.25], ["Ru", "4c", 0, 0.5761, 0.25], ["Ru", "8d", 0.2456, 0.1877, 0.2372], ["Si", "8d", 0.0739, 0.2062, 0.9428], ["Si", "8d", 0.1328, 0.3972, 0.3964], ["Si", "8d", 0.1792, 0.0631, 0.5869]], "relaxed_in": "r²SCAN", "starting_structure": "a calculated one from the Materials Project"}, "ground_state": {"method": "r²SCAN", "program": "our DFT code", "energy_above_hull_meV_per_atom": 0, "magnetic_order": "none"}, "notes_on_the_results": {"notes": ["Charges from +1 to −1 were calculated, in a supercell of 80 atoms whose images lie 10.5 Å apart. There, at one mean-value k-point, away from Γ, VASP relaxed 38 defect structures with PBEsol, and then, with r²SCAN, the best at each charge that the defect held. A relaxation stops, often at its first step in the second functional, once it is predicted to gain under 4 meV more in the first or 8 meV in the second, and that gain is counted. One that runs out of steps may have up to 50 meV left. The size correction (after Kumagai and Oba) uses a static permittivity of 45 to 81 by axis. Each of three sites of Si had its own search through the charges. The numbers here are for the site Si2, on which the defect costs least in r²SCAN, to within 0.05 eV, at a charge of −1.", "Aligned by the mean electrostatic potential, HSE06's valence-band top lies 0.25 eV below r²SCAN's, and its conduction-band bottom 0.15 eV above r²SCAN's, whose gap is 0.69 eV with the supercell's settings. Unless it is said below, a deep level stays put while those edges move, so its depth changes by that edge's shift.", "With r²SCAN, VASP also relaxed the states that are stable or nearly so in a larger supercell, of 160 atoms whose images lie 14.2 Å apart, and corrected them likewise. That changed their energies by +0.01 eV at −1. The results include those changes, while the structures and any other state's energy are the first cell's. Counting from the valence-band top, the first cell alone gave (0/−1) shallow, under 0.01 eV from the valence-band top by a hydrogen-like model.", "The level (0/−1) is shallow: no deeper state of its hole was found by a search that began in PBEsol, and a hydrogen-like model with a calculated band mass of 0.3 free-electron masses binds it by under 0.01 eV.", "At a charge of −1, it has 4 Ru at 2.49 to 2.66 Å and 4 Si at 2.80 to 2.99 Å, where Si had 4 Ru at 2.32 to 2.46 Å and 4 Si at 2.72 to 3.11 Å.", "The levels on the other sites are only for information, and are from r²SCAN's energies in the first supercell, counted from HSE06's valence-band top. On Si1 it costs 0.34 eV more in mid-gap, and has (0/−1) shallow, under 0.01 eV from the valence-band top by a hydrogen-like model. On Si3 it costs 0.40 eV more in mid-gap, and has (0/−1) shallow, under 0.01 eV from the valence-band top by a hydrogen-like model.", "The remaining notes are on the crystal's structure and ground state.", "Learned potentials relaxed some other structures of this formula and put them higher, and DFT didn't calculate them, so one may still be lower."]}, "run_times": {"this_property": ["Our DFT code, r²SCAN single point (40 atoms, 16 k-points): 28 s on 4 vCPUs (AMD EPYC).", "Our DFT code, HSE06 single point with band energies (40 atoms, 45 k-points, bands at 4 k-points): 5.8 min on 32 vCPUs (AMD EPYC).", "Our DFT code, r²SCAN single point with band energies (40 atoms, 32 k-points, bands at 4 k-points): 14 s on 16 vCPUs (AMD EPYC).", "Our DFT code, r²SCAN DFPT Γ-point phonons, permittivity and Born charges with their ground state (40 atoms, 90 k-points, further k-points of its own for the field's response): 9.1 min on 16 vCPUs (AMD EPYC).", "pydefect, finite-size charge corrections, 37 runs: 2 to 3 s each on 4 vCPUs, summing to 83 s.", "Its runs, timed or not, include those on the perfect crystal, and any on an element, but not those behind its hull of competing phases."]}}